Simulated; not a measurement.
{"formula": "KThO(AsO4)", "space_group": "C2/c", "property": "band gap", "method": {"name": "HSE06, without phonons or spin–orbit coupling, but for the values that name the coupling", "program": "dft", "known_error": "In our tests on crystals other than halides to which it gave 4 to 6 eV, HSE06 missed 14 measured band gaps by 0.4 eV on average, nearly always too narrow, and 28 edges of absorption by as much, either way."}, "notes": ["The change that spin–orbit coupling makes to the gap is from HSE06 made self-consistent with it.", "Coordinates of k are in the reciprocal axes of the conventional cell."], "values": {"band_gap_eV": 4.56, "gap_type": "direct", "valence_top_at": "Γ", "conduction_bottom_at": "Γ", "least_direct_gap_eV": 4.56, "band_gap_with_spin_orbit_eV": 4.43, "least_direct_gap_with_spin_orbit_eV": 4.43}, "structure": {"cell": {"a": 7.528, "b": 9.937, "c": 8.167, "beta": 114.1}, "sites": [["K", "4e", 0, 0.3341, 0.25], ["Th", "4a", 0, 0, 0], ["As", "4e", 0, 0.6813, 0.25], ["O", "4e", 0, 0.075, 0.25], ["O", "8f", 0.0919, 0.2196, 0.6339], ["O", "8f", 0.173, 0.4206, 0.8949]], "relaxed_in": "r²SCAN", "starting_structure": "a calculated one from the Alexandria database"}, "ground_state": {"method": "r²SCAN", "program": "dft", "energy_above_hull_meV_per_atom": 88, "band_gap_eV": 3.54, "band_gap_with_spin_orbit_eV": 3.41, "magnetic_order": "none"}, "notes_on_the_results": {"notes": ["The valence bands are as high at the zone-boundary point k = (0.5, 0.5, 0), to within 0.01 eV."]}, "run_times": {"this_property": ["HSE06 single point with band energies, 2 runs (16 atoms): 14 s (18 k-points, bands at 1 k-point) and 26 s (3×3×3 k-mesh, bands at 2 k-points) on 16 vCPUs (Intel Xeon).", "HSE06+SOC single point with band energies (16 atoms, 18 k-points, bands at 1 k-point): 2.0 min on 16 vCPUs (Intel Xeon).", "Together these used 43 vCPU-minutes."]}}